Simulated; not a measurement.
{"formula": "CeBi3S6", "space_group": "P2_1/m", "property": "magnetic ground state among collinear orders", "method": {"name": "r²SCAN+rVV10", "program": "dft", "known_error": "On compounds of Ce, Yb and the actinides in our tests, it told rightly whether a magnet has a net moment or is an antiferromagnet in 29 of 41, and gave moments to 30 of 43 that have no magnetic order. Its competing phases and elements may have used any of our builds. Put on one zero, their energies agreed within 0.13 meV per atom in nine of ten, but about one magnetic run in fifty ended in another state."}, "notes": ["The moments are spins alone, and a site's is that within a sphere whose radius is about 0.4 of its atom's shortest bond.", "The values with spin–orbit coupling rest on a further run, with no atom moved and the spins started along c. All the others leave it out. A small change in Ce's spin doesn't show that the coupling matters little.", "r²SCAN leaves the 4f electron of trivalent Ce at the Fermi level, which can make an insulator a metal. A partly filled 4f shell has several states in r²SCAN, and a calculation can end in one that is up to 0.1 eV per atom above the lowest.", "The ground state's band edges weren't searched for again with spin–orbit coupling, so its gap with that may be too wide. The ground state's two gaps alone don't show whether spin–orbit coupling has inverted the bands.", "Beside the open 4f shell of trivalent Ce, Eu or Yb, the gap in r²SCAN+rVV10 usually opens at the 4f levels, and was 4 to 8 times too narrow in our tests on five oxides.", "With spin–orbit coupling a gap in r²SCAN+rVV10 is usually too narrow, unless the bands are inverted, so it needn't be nearer the real one than the gap without.", "The moment on Ce is the spin alone, without the orbital moment, which opposes the spin and is usually larger."], "caution": "Some of these results are doubtful; see the notes after them.", "structure": {"cell": {"a": 11.494, "b": 4.008, "c": 11.638, "beta": 106.33}, "sites": [["Ce", "2e", 0.0403, 0.25, 0.1888], ["Bi", "2e", 0.1544, 0.25, 0.5922], ["Bi", "2e", 0.4335, 0.25, 0.3346], ["Bi", "2e", 0.6893, 0.25, 0.9826], ["S", "2e", 0.1114, 0.25, 0.9621], ["S", "2e", 0.4081, 0.25, 0.5847], ["S", "2e", 0.4716, 0.25, 0.1171], ["S", "2e", 0.7568, 0.25, 0.7823], ["S", "2e", 0.8041, 0.25, 0.2524], ["S", "2e", 0.9282, 0.25, 0.6117]], "relaxed_in": "r²SCAN+rVV10", "starting_structure": "a calculated one from the Alexandria database"}, "values": {"magnetic_order": "antiferromagnetic", "kind_of_order_is_decided_in_this_method": false, "net_moment_μB_per_formula_unit": 0.0, "site_moments_μB": {"Ce": [0.98, -0.98]}, "with_spin_orbit": {"sizes_of_spin_moments_μB": {"Ce": 0.95}}, "without_it_on_the_same_k_points": {"sizes_of_spin_moments_μB": {"Ce": 0.98}}, "list_of_orders": [{"order": "the ground state's order (spins opposed in all of the Ce–Ce pairs at 4.00 Å, half at 4.67 Å, half at 7.83 Å and half at 11.19 Å)", "energy_meV_per_magnetic_atom": -97}, {"order": "spins opposed in none of the Ce–Ce pairs at 4.00 Å, none at 4.67 Å, all at 7.83 Å and none at 11.19 Å", "energy_meV_per_magnetic_atom": -87}, {"order": "parallel spins", "energy_meV_per_magnetic_atom": 0}, {"order": "spins opposed in none of the Ce–Ce pairs at 4.00 Å, none at 4.67 Å, all at 7.83 Å and all at 11.19 Å", "energy_meV_per_magnetic_atom": 0.0}]}, "ground_state": {"method": "r²SCAN+rVV10", "program": "dft", "energy_above_hull_meV_per_atom": 5}, "notes_on_the_results": {"notes": ["By their coarse meshes of k-points, the list's energies can be several meV off.", "The magnetic order is undecided, since the states that were compared may fill their orbitals differently. The values are for the one that ends lowest. Spins are opposed in all of the Ce–Ce pairs at 4.01 Å and in half at 4.68 Å. The spins form (010) layers 2.0 Å apart, two up and two down.", "This is the lowest state found from ten collinear starts. The list's distances and energies, per Ce, are from rougher runs with fewer k-points, on the structure relaxed from parallel spins. With the two compared states relaxed and with the full k-points, this state lies 99 meV per Ce below parallel spins. The list leaves out further states, from 0.0 up.", "In our runs on such 4f spins, the parallel order and the best opposed one mostly lie within a few meV, so a difference this large probably comes from another filling of the 4f orbitals. So the order is in doubt.", "In its magnetic order, a distortion strains the crystal by up to 0.2% and shifts atoms by up to 0.01 Å, which is averaged out in the structure that is given."]}}